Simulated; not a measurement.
{"compound": "Al2Br6", "formula": "Al2Br6", "g_per_mol": 533.4, "ligands_with_charges_guessed_from_their_bond_lengths": {"Br": "[Br-], bound 4 by 1 Br, 2 by 1 Br to 2 metal atoms"}, "crystal": "The start is a measured structure (at 293 K, Berg et al., 1997, doi:10.3891/acta.chem.scand.51-0442; COD 1557154). As it's used here, it's in P2_1/c and is made of molecules, with 2 Al2Br6 in a primitive cell.", "method": "Plane-wave PAW DFT in VASP 6.6.1, at 520 eV, without spin–orbit coupling. rev-vdW-DF2 relaxed the crystal, with its cell and in its starting symmetry unless a mode at Γ proved clearly unstable, and the free molecule. r²SCAN-D4, r²SCAN+rVV10 and, in all but the dearest crystals, PBE0-D4 are single points on those structures. The compound is taken to stay this crystal and to evaporate whole: melting, other crystal forms, the loss of a ligand and decomposition weren't calculated, so a value doesn't show that it can be sublimed. Each molecule is in a cube that keeps it over 9 Å from its images, with a dipole correction. The crystal's k-mesh is 3×2×2 for its energies, in a primitive cell of 6.9×7.5×10.1 Å. PBE0's exact exchange is cut off at 7 Å in both phases. No other size of molecule was tried in the vapour. Every method shares rev-vdW-DF2's harmonic vibrations. The crystal has no thermal expansion or disorder, which overstates the entropy of sublimation and the pressure. The gas is ideal, with one conformer and any mirror image. Above its melting point the real pressure is the liquid's, which is lower. The vibrations come from finite differences, of 0.007 Å in the gas and 0.015 Å in the crystal, in a cell of 64 atoms at one k-point, with Phonopy and no dipole–dipole correction. Imaginary modes count as real, and none as under 8 cm⁻¹.", "known_errors": ["In a check against measurements, rev-vdW-DF2 met our marks for enthalpies and temperatures, but missed our mark for changes between like compounds. They're mostly halides, carbonyls, cyclopentadienyls and β-diketonates, with no amide or alkoxide. Some vibrations, single points and gases' shapes were redone after its first scores.", "On 69 measured crystals the enthalpy's mean error was 13% in rev-vdW-DF2, 13% in r²SCAN-D4, 19% in r²SCAN+rVV10 and 11% in PBE0-D4, with biases of +8%, +3%, +17% and +3%. Part of that is the measurements', as two of one compound differ by 13% on average, in the 39 that have several. In rev-vdW-DF2 the change between 92 like pairs was off by 14 kJ/mol (81% of its mean size), with the right sign in 40 of the 53 changes of 10 kJ/mol or more.", "On 29, the kelvins at which a measured pressure is reached were off by 8%, 12%, 8% and 12%, in that order of methods, and the pressures by a mean 1.0, 1.6, 1.0 and 1.7 powers of ten. For the 16 metal-organics, hypothetical packings included, log10 of the calculated pressure over the measured one averaged +1.2, +1.9, +0.1 and +2.4, and 9 M(acac)3's entropies of sublimation were 12 to 20% too high, which r²SCAN+rVV10's high enthalpies offset.", "Hypothetical packings were off by 24% in 25 enthalpies and 15% in 6 temperatures, in rev-vdW-DF2. The worst temperature, ZrBr4's, was off by -44%.", "A second DFT program, our DFT code, repeated 44 early crystals' static energies on the same structures. It differed by a mean 1.5% in r²SCAN+rVV10, but was always lower in rev-vdW-DF2: by 4 to 7% for compounds with carbon, and by up to 18% for halides.", "In small crystals, 680 eV (six tested) or finer grids (five) moved the static energies by 0.6% at most. Another 3 Å on the least vacuum and the mesh's least repeat (eleven) moved them by up to 0.3%, or 2% in SbI3. A larger cell for the vibrations moved six crystals' entropies by up to 1.6%, and their lowest optical modes by up to 7%, but in 39 whose first cell had forces of over 0.04 eV/Å it moved the entropy by up to 6%, and in 17 of those a low mode by 10 to 58%. ", "For a random 30 early molecules of over 35 atoms, a longer search of the gas's shapes, from another seed, gained at most 0.6 kJ/mol (0.3% of the static energy). "], "spin": {"net_unpaired_electrons": "0", "about": "No other spin of the crystal's own molecule was calculated. The monomer's spin was chosen separately."}, "sublimation": [{"change": "Al2Br6, crystal → Al2Br6, gas", "static_energy_kJ_per_mol": {"rev-vdW-DF2": 97.2, "r²SCAN-D4": 79.9, "r²SCAN+rVV10": 91.2, "PBE0-D4": 104.8, "range": "24.9 kJ/mol, 27% of their mean size"}, "enthalpy_at_298_K_kJ_per_mol": {"rev-vdW-DF2": 92.3, "r²SCAN-D4": 75.1, "r²SCAN+rVV10": 86.4, "PBE0-D4": 100.0, "range": "24.9 kJ/mol, 28% of their mean size"}, "entropy_at_298_K_and_1_bar_J_per_mol_K": 200, "zero_point_change_kJ_per_mol": -1.4}, {"change": "1/2 Al2Br6, crystal → AlBr3 (the monomer), gas", "static_energy_kJ_per_mol": {"rev-vdW-DF2": 105.3, "r²SCAN-D4": 100.1, "r²SCAN+rVV10": 107.5, "PBE0-D4": 115.7, "range": "15.6 kJ/mol, 15% of their mean size"}, "enthalpy_at_298_K_kJ_per_mol": {"rev-vdW-DF2": 100.5, "r²SCAN-D4": 95.3, "r²SCAN+rVV10": 102.8, "PBE0-D4": 110.9, "range": "15.6 kJ/mol, 15% of their mean size"}, "entropy_at_298_K_and_1_bar_J_per_mol_K": 173, "zero_point_change_kJ_per_mol": -1.7}], "vapour_pressure_over_the_crystal": {"°C": [25, 50, 100, 150], "log10_Pa": {"rev-vdW-DF2": [-0.7, 0.5, 2.5, 4.0], "r²SCAN-D4": [2.3, 3.3, 4.9, 6.1], "r²SCAN+rVV10": [0.3, 1.5, 3.3, 4.7], "PBE0-D4": [-2.1, -0.7, 1.4, 3.0], "range": [4.4, 4.0, 3.5, 3.1]}, "K_at_which_it_is_133_Pa_(1_Torr)": {"rev-vdW-DF2": 363, "r²SCAN-D4": 295, "r²SCAN+rVV10": 339, "PBE0-D4": 394, "range": "99 K, 28% of their mean size"}, "share_of_the_molecules_there": {"Al2Br6": {"rev-vdW-DF2": 1.0, "r²SCAN-D4": 1.0, "r²SCAN+rVV10": 1.0, "PBE0-D4": 1.0}, "AlBr3 (the monomer)": {"rev-vdW-DF2": 0.0027, "r²SCAN-D4": 1.1e-05, "r²SCAN+rVV10": 0.00012, "PBE0-D4": 0.0015}}}, "parts_of_the_first_static_energy_kJ_per_mol": {"parting_the_rigid_molecules_in_rev-vdW-DF2": 97.8, "their_relaxing_in_the_gas_in_rev-vdW-DF2": -0.6, "the_D4_term_of_r²SCAN-D4": 50.7, "the_D4_term_of_PBE0-D4": 113.4}, "in_rev-vdW-DF2": {"mean_bonds_Å": {"measured": {"Al–Br": 2.317}, "relaxed_crystal": {"Al–Br": 2.352}, "gas": {"Al–Br": 2.348}}, "crystal": {"density_g_per_cm3": 3.414, "short_contacts_between_molecules_Å": {"Br···Br": 3.89, "Br···Al": 3.84}, "lowest_optical_modes_at_Γ_cm-1": "28 29 31 31 35 37 44 44 47 48 51 53", "space_group": "P2_1/c", "hall_symbol": "-P 2ybc", "cell_Å_and_degrees": [7.469, 6.92, 10.108, 90.0, 96.664, 90.0], "fractional_sites": "Br 0.2489 0.9097 0.9938; Br 0.0882 0.4121 0.8302; Br 0.4210 0.4294 0.1533; Al 0.2982 0.5958 0.9505"}, "gas": {"Al2Br6": {"search": "The learned potential OrbMol-v2 relaxed 8 shaken starts, with any groups turned, and no other isomer tried. DFT relaxed the shape that it has in the crystal's start, and the potential's lowest. They ended within 0.3 kJ/mol.", "ligand_atoms_at_bonding_distance": "Al has 4 Br (×2)", "dipole_D": 0.0, "symmetry_within_0.3_Å": {"symmetry_number": 4}, "lowest_modes_cm-1": "5 38 54 66 74 80 83 100 106 131 189 196", "structure_Å": "Br 2.261 -1.792 -1.798; Br 1.710 2.085 -2.070; Br -2.261 1.792 1.798; Br -1.710 -2.085 2.070; Br 1.221 0.263 1.273; Br -1.221 -0.263 -1.273; Al 1.199 0.089 -1.168; Al -1.199 -0.089 1.168"}, "AlBr3 (the monomer)": {"search": "The learned potential OrbMol-v2 relaxed 24 shaken starts, with its groups turned and its ligands swung about the metal. DFT relaxed the shape that it has in the crystal's start, and the potential's lowest. They ended within 0.3 kJ/mol.", "net_unpaired_electrons": 0, "ligand_atoms_at_bonding_distance": "Al has 3 Br", "dipole_D": 0.0, "symmetry_within_0.3_Å": {"symmetry_number": 6}, "lowest_modes_cm-1": "87 87 162 221 489 489", "structure_Å": "Br 1.692 1.375 0.513; Br -1.247 0.389 -1.820; Br -0.445 -1.764 1.307; Al 0.000 0.000 0.000"}}}, "doubts": ["Some of these results are doubtful; see the notes after them."], "notes_on_the_results": {"doubts": ["Free Al2Br6 has 1 mode under 15 cm⁻¹ in size. Unless it's only a group's turning, such a mode swings too far in the harmonic model, and each may overstate the pressure two to four times."]}, "run_times": ["r²SCAN single point on a molecule, to choose its spin, in VASP, 2 runs (4 to 8 atoms): 46 to 61 s each on 16 vCPUs (AMD EPYC).", "rev-vdW-DF2 relaxation of a crystal and its cell in VASP (16 atoms): 179 s on 16 vCPUs (AMD EPYC).", "rev-vdW-DF2 force constants of a crystal by finite differences in VASP (64 atoms): 1,296 s on 16 vCPUs (AMD EPYC).", "phonons and free energies from the force constants, in Phonopy (16 atoms): 3 s on 4 vCPUs (AMD EPYC).", "single points on a crystal, up to r²SCAN+rVV10, in VASP (16 atoms): 114 s on 16 vCPUs (AMD EPYC).", "single points on a crystal, up to PBE0, in VASP (16 atoms): 323 s on 16 vCPUs (Intel Xeon).", "rev-vdW-DF2 single point on a molecule in its crystal's shape, in VASP (8 atoms): 57 s on 16 vCPUs (AMD EPYC).", "a search of a molecule's shapes, with the learned potential OrbMol-v2, 2 runs (4 to 8 atoms): 10 to 11 s each on 8 vCPUs (AMD EPYC).", "rev-vdW-DF2 relaxation of a molecule in VASP, 4 runs (4 to 8 atoms): 140 to 503 s each on 16 vCPUs (AMD EPYC, Intel Xeon).", "rev-vdW-DF2 force constants of a molecule by finite differences in VASP, 2 runs (4 to 8 atoms): 289 to 546 s each on 16 vCPUs (AMD EPYC, Intel Xeon).", "single points on a molecule, up to r²SCAN+rVV10, in VASP, 2 runs (4 to 8 atoms): 150 to 158 s each on 16 vCPUs (AMD EPYC).", "single points on a molecule, up to PBE0, in VASP, 2 runs (4 to 8 atoms): 51 to 73 s each on 16 vCPUs (AMD EPYC)."]}